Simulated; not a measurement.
{"formula": "Sn5GeSb4", "space_group": "I4/mmm", "property": "optical response and colour of a metal", "method": {"name": "r²SCAN+rVV10", "program": "dft", "known_error": "In our tests on 21 metals, its reflectance near 633 nm missed the measured one by 4 percentage points in the median, but by 19 to 28 in copper, TiN and AuAl₂, and in an earlier test by 38 in VN."}, "notes": ["The spectrum is that of independent particles, without local fields or spin–orbit coupling. The free electrons' damping isn't calculated, but taken as 0.1 eV. The transitions between bands are smeared by 0.1 eV, and their lifetimes, which would smooth peaks and dips, are left out.", "A reflectance is a flat surface's at normal incidence, and the colour is that of its mirror reflection in daylight. They and ε are means over polarisations. The film is free-standing and has that mean ε, and the sunlight is AM1.5G. The sphere is far smaller than the wavelength, and a value for a range is a mean over photon energy.", "The lowest plasmon is taken as the first energy at which ε₁ rises through zero with an ε₂ under 2, or under 5 if that zero is sharp. The strongest peak of energy loss can lie far higher. Over 8 eV ε₁ often grazes zero, so the plasmon can be many eV wide, and another zero could have counted. Its energy hasn't been tested against measurement."], "structure": {"cell": {"a": 4.27, "c": 30.15}, "sites": [["Sn", "2a", 0, 0, 0], ["Sn", "4e", 0, 0, 0.2012], ["Sn", "4e", 0, 0, 0.4054], ["Ge", "2b", 0, 0, 0.5], ["Sb", "4e", 0, 0, 0.1005], ["Sb", "4e", 0, 0, 0.3021]], "relaxed_in": "r²SCAN+rVV10", "starting_structure": "a calculated one from the Alexandria database"}, "values": {"unscreened_plasma_energy_of_free_electrons_eV": 7.95, "polarisation_of_plasmon_and_onset": "none, as they are those of the mean ε", "lowest_plasmon_eV": 14.83, "interband_onset_eV": null, "reflectance_percent": {"450 nm": 86, "550 nm": 86, "633 nm": 85, "650 nm": 85}, "permittivity_at_633_nm": {"ε1": -37, "ε2": 23}, "interband_ε2": {"0.5 eV": 63, "0.75 eV": 44, "1 eV": 82, "1.25 eV": 69, "1.5 eV": 36, "2 eV": 20, "3 eV": 5.4, "5 eV": 3.3}, "plasmonic_quality_−ε1/ε2_at_633_nm": 1.6, "colour_CIELAB": {"L*": 94, "a*": 0, "b*": 0, "C*": 0}, "sunlight_absorbed_by_an_opaque_piece_percent": 14, "daylight_through_a_10_nm_film_percent": 14, "width_of_hyperbolic_range_eV": 0.0, "absorption_of_a_small_sphere_in_water_um2_per_um3": {"400 to 700 nm": 5.3, "700 to 1350 nm": 1.4}, "mean_interband_ε2_from_800_to_2500_nm": 58}, "ground_state": {"method": "r²SCAN+rVV10", "program": "dft", "energy_above_hull_meV_per_atom": 70, "magnetic_order": "none"}, "notes_on_the_results": {"notes": ["The free electrons' plasma energy is 7.95 eV (7.9 across c and 8.0 along c). With the transitions between bands, the lowest plasmon lies at 14.83 eV, where the mean ε₁ rises through zero and ε₂, with the free electrons' part, is 0.20.", "Up to 8 eV, the mean ε₂ of the transitions between bands has local peaks of 92 at 1.1 eV and 6.9 at 5.7 eV. It is already over 1 at 0.3 eV, the lowest energy that is looked at, so no onset is given. A clear window, in which it stays under 1 just above the plasmon, is looked for only where the plasmon lies under 5 eV.", "Between 0.5 and 5 eV, a small sphere of it in water absorbs with its most prominent peak at 4.59 eV, where its cross-section for each volume is 369 μm² per μm³ and ε is −3.6 + 1.3i for the polarisation that absorbs most. The sphere's plasmon needs ε₁ near −3.5 and a small ε₂."]}, "run_times": {"this_property": ["r²SCAN+rVV10 single point with independent-particle optics (10 atoms, 200 k-points, 151 bands, k·p interpolation between the k-points): 2.5 min on 4 vCPUs (Intel Xeon)."]}}